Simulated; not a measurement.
{"formula": "NaH2SI", "space_group": "Pmma", "property": "effective masses", "method": {"name": "r²SCAN+rVV10 without spin–orbit coupling or phonons, as the bare bands' conductivity masses, averaged over each edge's carriers at 300 K", "program": "The DFT code and BoltzTraP2 26.3.1", "known_error": "In our tests against HSE06 with spin–orbit coupling, r²SCAN's mean masses were 8% off for the electrons of 12 semiconductors and 13% off for the holes of nine, which were mostly too light."}, "notes": ["The layers lie in the ab plane.", "A carrier's mass is the harmonic mean over directions.", "The distance to the next band is the least at one k-point, among the states within 0.1 eV of the edge.", "Spin–orbit coupling on its heavy atoms can change the masses markedly.", "Coordinates of k are in the reciprocal axes of the conventional cell.", "The remaining notes are on the crystal's structure and ground state.", "The gap in r²SCAN+rVV10 is typically 20 to 30% too narrow, by our tests.", "With spin–orbit coupling a gap in r²SCAN+rVV10 is usually too narrow, so it needn't be nearer the real one than the gap without."], "structure": {"cell": {"a": 7.875, "b": 4.485, "c": 6.617}, "sites": [["Na", "2a", 0, 0, 0], ["H", "4k", 0.25, 0.2172, 0.4635], ["S", "2e", 0.25, 0, 0.3215], ["I", "2f", 0.25, 0.5, 0.8337]], "relaxed_in": "r²SCAN+rVV10", "starting_structure": "a calculated one, made by putting other elements into a structure from the Materials Project or the Crystallography Open Database and relaxing it with the learned potential PET-OMat"}, "values": {"electron_mass_mₑ": 0.38, "electron_masses_by_direction_mₑ": {"along c": 0.31, "along b": 0.39, "along a": 0.46}, "electron_mass_within_layers_mₑ": 0.42, "electron_density_of_states_mass_mₑ": 0.37, "effective_density_of_conduction_states_at_300_K_per_cm3": 5.7e+18, "conduction_bottom_at": "Γ", "distance_to_the_next_conduction_band_eV": 0.54, "hole_mass_mₑ": 1.9, "hole_masses_by_direction_mₑ": {"along c": 1.5, "along b": 1.5, "along a": 3.9}, "hole_mass_within_layers_mₑ": 2.2, "hole_density_of_states_mass_mₑ": 3.7, "effective_density_of_valence_states_at_300_K_per_cm3": 1.8e+20, "valence_top_at": "near k = (0.29, 0, 0)", "distance_to_the_next_valence_band_eV": 0.0}, "ground_state": {"method": "r²SCAN+rVV10", "program": "dft", "energy_above_hull_meV_per_atom": 26, "magnetic_order": "none"}, "run_times": {"this_property": ["r²SCAN+rVV10 single point with band energies, 2 runs (10 atoms, 54 k-points): 6 s (bands at 1 k-point) and 17 s (bands at 52 k-points) on 4 vCPUs (Intel Xeon).", "r²SCAN+rVV10 single point with band energies, 5 runs (10 atoms, 54 k-points): from 7 s (bands at 255 k-points) to 11 s (bands at 320 k-points) on 16 vCPUs, summing to 43 s.", "BoltzTraP2, band interpolation and Boltzmann transport (10 atoms, 7 bands, 764 irreducible k-points): 28 s on 4 vCPUs (AMD EPYC).", "Together these used 15 vCPU-minutes."]}}